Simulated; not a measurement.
{"formula": "Rb4V6O12(TeO6)(TeO3)2", "space_group": "R-3c", "property": "Bader charges", "method": {"name": "r²SCAN, with Bader's analysis of the density", "program": "our DFT code", "known_error": "In our tests on over 100 crystals, our DFT code's and VASP's mean charges of an element differed by 0.01 e in the median, and by about 0.3 e at most, in perchlorates, where our DFT code's match a calculation with all the electrons."}, "notes": ["Sites are numbered by element in the order of the structure's list, and are given only where an element's atoms differ by 0.05 e or more.", "A Bader charge is not an oxidation state: in a salt it's usually smaller, and in an alloy it also counts how the atoms share the space.", "Our own script averages the atoms' charges, and gives any maximum of the density on a bond between two like atoms of a non-metal or metalloid to those atoms.", "The values leave out spin–orbit coupling.", "The remaining notes are on the crystal's structure and ground state.", "In a chromate or an alkali metal's vanadate, the gap in r²SCAN can be too wide, as four were by 15 to 23% in our tests."], "values": {"mean_charges_e": {"Rb": 0.91, "V": 2.25, "Te": 2.87, "O": -1.07}, "charges_of_unlike_sites_e": {"Te1": 3.54, "Te2": 2.53, "O1": -1.17, "O2": -0.99, "O3": -0.94, "O4": -1.19}, "mean_basin_volumes_Å3": {"Rb": 26.8, "V": 7.7, "Te": 13.3, "O": 17.1}}, "structure": {"cell": {"a": 9.734, "c": 44.521}, "sites": [["Rb", "6b", 0, 0, 0], ["Rb", "18e", 0.4049, 0, 0.25], ["V", "36f", 0.0242, 0.299, 0.7957], ["Te", "6a", 0, 0, 0.25], ["Te", "12c", 0, 0, 0.1508], ["O", "36f", 0.0098, 0.1636, 0.3749], ["O", "36f", 0.0158, 0.2507, 0.6693], ["O", "36f", 0.0493, 0.2475, 0.4476], ["O", "36f", 0.0902, 0.1836, 0.2753]], "relaxed_in": "r²SCAN", "starting_structure": "a measured one from the Crystallography Open Database"}, "ground_state": {"method": "r²SCAN", "program": "our DFT code", "energy_above_hull_meV_per_atom": 0, "magnetic_order": "none"}, "run_times": {"this_property": ["Our DFT code, r²SCAN single point with Bader charges (74 atoms, 32 k-points): 91 s on 16 vCPUs (Intel Xeon)."]}}